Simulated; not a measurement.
{"formula": "RbCeMnTe3", "space_group": "Cmcm", "property": "altermagnetism and spin splitting", "method": {"name": "r²SCAN+rVV10", "program": "dft", "known_error": "Its classing of a given order agreed with a second analysis for all 137 antiferromagnets in our tests, so it is as sure as the calculated order and structure."}, "notes": ["These values belong to the calculated collinear order, which may well not be the real one, and another order would have others.", "The values leave out spin–orbit coupling.", "The remaining notes are on the crystal's structure and ground state.", "r²SCAN leaves the 4f electron of trivalent Ce at the Fermi level, which can make an insulator a metal. A partly filled 4f shell has several states in r²SCAN, and a calculation can end in one that is up to 0.1 eV per atom above the lowest.", "r²SCAN+rVV10 can choose the wrong magnetic order, or give one to a crystal that really has none."], "caution": "The crystal's structure or ground state is in some doubt; see the notes after the results.", "values": {"is_altermagnet": false, "largest_spin_moment_within_a_sphere_μB": 4.29, "best_other_order_less_best_altermagnet_meV_per_magnetic_atom": -8.7}, "structure": {"cell": {"a": 4.562, "b": 15.774, "c": 12.108}, "sites": [["Rb", "4c", 0, 0.2546, 0.25], ["Ce", "4a", 0, 0, 0], ["Mn", "4c", 0, 0.5381, 0.25], ["Te", "4c", 0, 0.9362, 0.25], ["Te", "8f", 0, 0.3672, 0.5642]], "relaxed_in": "r²SCAN+rVV10", "starting_structure": "a calculated one from the Open Quantum Materials Database"}, "ground_state": {"method": "r²SCAN+rVV10", "program": "dft", "energy_above_hull_meV_per_atom": 5, "magnetic_order": "antiferromagnetic"}, "notes_on_the_results": {"notes": ["In the calculated order, Mn spins are opposed in all of the Mn–Mn pairs at 4.56 Å and in none at 6.17 Å. In the calculated order, Ce spins are opposed in all of the Ce–Ce pairs at 4.56 Å and in all at 6.05 Å. The real crystal's pattern can be another.", "It isn't an altermagnet, since a translation takes one spin's atoms to the other's, which makes the two spins' bands the same at every k-point. Of the orders that were searched, the best altermagnet lies 8.7 meV per Ce or Mn atom higher. That compares the best order of each sort on the structure and k-points of the search's rougher runs, and so leaves out what each gains by relaxing.", "The remaining notes are on the crystal's structure and ground state.", "Beside the open 4f shell of trivalent Ce, the gap in r²SCAN+rVV10 usually opens at the 4f levels, and one of this size was typically a third of HSE06's in our tests."]}}